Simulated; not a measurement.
{"formula": "PbO", "space_group": "Pbcm", "property": "electric field gradients and quadrupole couplings", "method": {"name": "r²SCAN+rVV10", "program": "dft", "known_error": "In our tests on 74 crystals, 83 quadrupole couplings of various elements lay typically 10% from the measured ones, and within 25% four times in five, though small ones can be far off."}, "notes": ["The gradients are for atoms at rest. Vzz is the tensor's principal value of largest size. A coupling is the size of eQVzz/h, for the isotope's tabulated quadrupole moment Q (Stone, IAEA, INDC(NDS)-0833, 2021).", "Spin–orbit coupling is left out, which can move the gradients at and beside Pb. In our tests it moved some heavy elements' by next to nothing, and Bi's in Bi₂Se₃ by over half.", "We haven't compared a gradient at Pb with measurement, so the known error doesn't cover it.", "The remaining notes are on the crystal's structure and ground state.", "The crystal's relaxation began in space group Pca2_1 with 8 atoms in the primitive cell, and ended within 0.03 Å of the higher symmetry of space group Pbcm.", "The gap in r²SCAN+rVV10 is typically 20 to 30% too narrow, by our tests.", "With spin–orbit coupling a gap in r²SCAN+rVV10 is usually too narrow, so it needn't be nearer the real one than the gap without."], "values": {"sites": {"Pb": {"Vzz_1e21_V_per_m2": -40.6, "asymmetry": 0.29}, "O": {"Vzz_1e21_V_per_m2": 3.59, "asymmetry": 0.2, "Vzz_axis": "at 25° to its shortest bond (to Pb)", "isotope": "17O", "quadrupole_coupling_size_MHz": 2.22, "highest_NQR_line_MHz": 0.662}}}, "structure": {"cell": {"a": 5.93, "b": 5.508, "c": 4.707}, "sites": [["Pb", "4d", 0.2298, 0.0109, 0.25], ["O", "4d", 0.133, 0.407, 0.25]], "relaxed_in": "r²SCAN+rVV10", "starting_structure": "a calculated one from the Materials Project"}, "ground_state": {"method": "r²SCAN+rVV10", "program": "dft", "energy_above_hull_meV_per_atom": 0, "magnetic_order": "none"}, "notes_on_the_results": {"notes": ["By Löwdin's projections, O's p orbital along the axis of Vzz holds 1.59 electrons, and the two across it 1.69 each on average. These counts move charge from anions to cations, so they compare only between sites with like neighbours, and to about 0.03 electron. So small an imbalance says little about the gradient."]}, "run_times": {"this_property": ["r²SCAN+rVV10 single point with electric field gradients (8 atoms, 240 k-points): 7 s on 4 vCPUs (AMD EPYC).", "r²SCAN+rVV10 single point (8 atoms, 240 k-points): 12 s on 4 vCPUs (AMD EPYC).", "Together these used 76 vCPU-seconds."]}}